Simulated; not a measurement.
{"formula": "RbK2H3", "space_group": "P-3m1", "property": "spin–orbit splittings at the band edges", "method": {"name": "r²SCAN with spin–orbit coupling", "program": "dft", "known_error": "In our tests on 11 semiconductors with no atom heavier than tellurium, r²SCAN's split-off energies were typically 5% under the measured ones (in Carrier and Wei, arXiv:cond-mat/0403409), while its gaps are usually too narrow, and its spin splittings have had only one test against measurement (Sakano et al., arXiv:1205.3005)."}, "notes": ["The bands, and so the gap, were made self-consistent with spin–orbit coupling, with no atom moved.", "The crystal has an inversion, which with time reversal keeps every level twofold, so no band's spins are split.", "The remaining notes are on the crystal's structure and ground state.", "The gap in r²SCAN is typically 20 to 30% too narrow, by our tests."], "values": {"r²SCAN_gap_without_the_coupling_eV": 3.63, "r²SCAN_gap_with_the_coupling_eV": 3.63, "valence_top_at": "A", "conduction_bottom_at": "A", "valence_spin_splitting_meV": 0, "valence_spin_splitting_coefficient_α_eV_Å": 0, "conduction_spin_splitting_meV": 0, "conduction_spin_splitting_coefficient_α_eV_Å": 0}, "structure": {"cell": {"a": 4.079, "c": 10.022}, "sites": [["Rb", "1a", 0, 0, 0], ["K", "2d", "1/3", "2/3", 0.3387], ["H", "1b", 0, 0, 0.5], ["H", "2d", "1/3", "2/3", 0.822]], "relaxed_in": "r²SCAN", "starting_structure": "a calculated one from the Open Quantum Materials Database"}, "ground_state": {"method": "r²SCAN", "program": "dft", "energy_above_hull_meV_per_atom": 4, "magnetic_order": "none"}, "notes_on_the_results": {"notes": ["Without the coupling, neither edge is a threefold level that lies clear of the other bands, so no split-off energy is given."]}, "run_times": {"this_property": ["r²SCAN+SOC single point with band energies (6 atoms, 72 k-points, with a search for the band edges over many further k-points): 8 s on 16 vCPUs (Intel Xeon)."]}}